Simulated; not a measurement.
{"formula": "Na2Ga2GeSe6", "space_group": "Fdd2", "property": "dielectric response", "method": {"name": "r²SCAN perturbation theory for the field, and r²SCAN+rVV10 finite displacements for the vibrations, at 0 K", "program": "dft", "known_error": "In our tests against measurements, in r²SCAN, electronic permittivities of main-group and closed-shell compounds were typically 4% too high (65 crystals), and static ones under 20 were 4% off (85, mostly measured at room temperature)."}, "notes": ["The indices and the reflectance, at normal incidence, hold well below the gap and above the vibrations, and the polarisability is by Clausius and Mossotti's relation. A single permittivity is a mean over directions, and the single index and the reflectance follow from the mean electronic permittivity. The principal indices are listed lowest first, and the birefringence is their spread.", "Tensors have x along a and y in the plane of a and b, and a Born tensor is that of the atom at its site's listed position, with a row for each direction of the field. An element's sites are numbered in the structure's order.", "The listed frequencies are harmonic, at Γ and transverse, with each degenerate set given once. Stability away from Γ wasn't calculated.", "The static permittivity is for a cell that keeps its shape, so it leaves out any part from a piezoelectric strain.", "The remaining notes are on the crystal's structure and ground state.", "The gap in r²SCAN+rVV10 is typically 20 to 30% too narrow, by our tests."], "structure": {"cell": {"a": 13.199, "b": 23.62, "c": 7.531}, "sites": [["Na", "16b", 0.084, 0.2042, 0], ["Ga", "16b", 0.1112, 0.1164, 0.538], ["Ge", "8a", 0, 0, 0.2481], ["Se", "16b", 0.0459, 0.4223, 0.5705], ["Se", "16b", 0.0621, 0.3594, 0.0773], ["Se", "16b", 0.1078, 0.2716, 0.6759]], "relaxed_in": "r²SCAN+rVV10", "starting_structure": "a calculated one from the Materials Cloud three-dimensional crystals database, as copied in the data set Massive Atomic Diversity"}, "values": {"static_permittivity": 9.07, "electronic_permittivity": 5.21, "ionic_permittivity": 3.85, "refractive_index": 2.28, "principal_refractive_indices": [2.203, 2.312, 2.332], "birefringence": 0.129, "reflectance_below_the_gap": 0.153, "electronic_polarisability_Å3_per_formula_unit": 40.9, "static_permittivity_tensor": [[8.66, 0, 0], [0, 11.3, 0], [0, 0, 7.26]], "electronic_permittivity_tensor": [[5.34, 0, 0], [0, 5.44, 0], [0, 0, 4.85]], "born_charges_e": [{"site": "Na", "mean": 1.25, "tensor": [[1.15, -0.09, -0.25], [0.06, 1.25, -0.04], [-0.02, -0.12, 1.36]]}, {"site": "Ga", "mean": 2.43, "tensor": [[2.72, 0.43, 0.45], [0.25, 2.65, -0.19], [0.55, 0.31, 1.92]]}, {"site": "Ge", "mean": 2.56, "tensor": [[2.65, -0.56, 0], [0.9, 3.01, 0], [0, 0, 2.02]]}, {"site": "Se1", "mean": -1.6, "tensor": [[-1.36, 0.57, -0.11], [0.4, -2.02, -0.02], [0.11, -0.21, -1.42]]}, {"site": "Se2", "mean": -1.75, "tensor": [[-2.21, 0.05, 0.74], [0.07, -1.37, -0.11], [0.62, -0.02, -1.67]]}, {"site": "Se3", "mean": -1.61, "tensor": [[-1.62, 0.27, 0.44], [0.48, -2.01, -0.38], [0.39, -0.44, -1.19]]}], "infrared_active_frequencies_cm-1": [34, 39, 42, 50, 56, 60, 68, 68, 70, 79, 80, 83, 87, 92, 92, 100, 103, 107, 107, 113, 120, 120, 138, 160, 165, 175, 179, 180, 183, 185, 190, 191, 210, 219, 223, 225, 243, 243, 245, 262, 271, 276, 278, 282, 284, 298, 298], "permittivity_that_each_adds": [0.09, 0.0, 0.55, 0.07, 0.1, 0.07, 0.05, 0.0, 0.03, 0.0, 0.02, 0.0, 0.06, 0.09, 0.0, 0.1, 0.08, 0.0, 0.03, 0.04, 0.19, 0.03, 0.31, 0.16, 0.14, 0.1, 0.0, 0.1, 0.14, 0.04, 0.02, 0.01, 0.03, 0.34, 0.06, 0.2, 0.13, 0.01, 0.06, 0.05, 0.0, 0.01, 0.05, 0.13, 0.12, 0.01, 0.02], "other_optical_frequencies_cm-1": [30, 52, 70, 76, 84, 98, 123, 133, 164, 187, 199, 207, 233, 247, 265, 296], "highest_polar_longitudinal_frequency_cm-1": 304}, "ground_state": {"method": "r²SCAN+rVV10", "program": "dft", "energy_above_hull_meV_per_atom": 0, "magnetic_order": "none"}, "notes_on_the_results": {"notes": ["Of the 3.85 that the ions add to the mean permittivity, 0.55 comes from the vibration at 42 cm⁻¹ (kinetic energy 49% Se, 35% Na and 14% Ge), 0.34 from that at 219 cm⁻¹ (54% Se and 45% Ga) and 0.31 from that at 138 cm⁻¹ (49% Se, 23% Na and 21% Ga). The polar vibrations' mean frequency, weighted by what each adds and taken over inverse squares, is 84 cm⁻¹. That leaves out those under 42 cm⁻¹, which together add only 0.10.", "The lowest optical vibration's kinetic energy is 62% Se and 28% Na, and the highest one's 58% Ge and 35% Se."]}, "run_times": {"this_property": ["r²SCAN+rVV10 finite-difference Γ-point phonons with their ground state (22 atoms, 24 k-points): 6.2 min on 16 vCPUs (Intel Xeon).", "r²SCAN DFPT permittivity and Born charges with their ground state (22 atoms, 24 k-points, further k-points of its own for the field's response): 82 s on 16 vCPUs (Intel Xeon).", "Together these used 2.0 vCPU-hours."]}}